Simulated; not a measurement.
{"fragment": "H", "formula": "H", "face": "IrSi(011)", "about": "Part of a network of reactions for the thermal atomic layer deposition of IrSi on itself. The slab was cut from the crystal at rev-vdW-DF2's lattice (a = 5.556, b = 3.295, c = 6.265 Å), and is 7.4 Å thick, with its lowest 50% of atoms held and Si outermost. In rev-vdW-DF2 it had the lowest surface energy, by only 1 to 3%, of 38 endings of 9 low-index faces that aren't polar, each in its smallest cell, at chemical potentials midway between those of the film's equilibria with its two neighbouring solids. In rev-vdW-DF2's tests of this slab with Cl, CO and an adatom, a finer k-mesh than the energies' moved an energy of adsorption by up to 0.03 eV (1.6%), and more held layers by 0.07 eV (4.1%), where the percentages are of those energies' mean size.", "method": "Plane-wave PAW DFT. rev-vdW-DF2 made the structures and vibrations, from starts that learned potentials proposed, and r²SCAN+rVV10, optB88-vdW and RPBE are single points on those structures. optB88-vdW is close kin to rev-vdW-DF2, so their agreement shows little, and RPBE has no dispersion, so it binds large fragments too weakly. A star marks what is adsorbed. Each fragment is alone in its cell on a clean face, where a film that grows is crowded and rough. Energies are electronic, with no zero-point energy unless they say so. The slab is Ir48Si48, with its lowest 48 atoms held, in a cell of 1.57 nm² by 22.5 Å, with a dipole correction. Its k-mesh is 2×2 shifted for structures and 2×2 shifted for energies, which are extrapolated from a Gaussian smearing of 0.2 eV. Each energy had a search for lower electronic states. rev-vdW-DF2's also tested for a magnet, and the other methods have spin only where it found one. Free molecules and solids were relaxed in rev-vdW-DF2 too, in cells and meshes of their own, and each method has one cutoff for them and the slab. Atoms count as bonded within 1.22 times the sum of their covalent radii plus 0.1 Å, and hollows of different stacking aren't told apart. Wavenumbers are with the slab held still, so by the reduced mass the stretch of a bond to one of its atoms is too low, by up to about half where that atom is much the lighter.", "search": "The learned potential PET-MAD relaxed 32 starts, which were made by docking it at random sites. Another learned potential relaxed 48 more starts. DFT relaxed 4 of the proposed structures.", "known_errors": ["Against 9 binding energies of H, O and small molecules on Ru, Rh and Ir, derived from measurements, the mean absolute error was 0.33 eV (29% of the mean size) in rev-vdW-DF2, 0.49 (43%) in r²SCAN+rVV10, 0.33 (29%) in optB88-vdW and 0.29 (25%) in RPBE. In rev-vdW-DF2, all of them were too strong. RPBE's error is mostly that of NH₃ and two alkanes, which it binds too weakly or not at all. In rev-vdW-DF2, 7 differences between them of over 0.2 eV (0.61 on average) were 25% off, and 100% had the right sign. So rev-vdW-DF2 missed our pass mark (0.2 eV and 25%, with differences under 50% off and 85% right in sign). Trends between faces are barely tested. No measured case had a halogen, a precursor or a large ligand, or was on Mo or a compound.", "A random 75 early fragments were searched again, about three times as hard and from another seed. In rev-vdW-DF2 that found a state over 0.1 eV lower (3% of a mean formation energy) in 6 of them, by at most 0.8 eV. The larger ones among them had had about 50 to 65 starts on PET-MAD, where later ones have 112."], "formation_energy_eV": {"reaction": "0.5 H2(g) → H*", "rev-vdW-DF2": -0.36, "r²SCAN+rVV10": -0.53, "optB88-vdW": -0.29, "RPBE": -0.23, "range": "0.30 eV, 85% of their mean size (0.24 eV without RPBE)", "signs": "agree"}, "in_rev-vdW-DF2": {"bonded": "H to 1 Ir", "bonds_to_the_slab_Å": {"H1–Ir(s)": [1.6]}, "bader_charge_e": -0.07, "work_function_eV": {"clean": 4.95, "with_it": 4.9}, "d_band_centre_of_the_bonded_atoms_when_clean_eV": -2.08, "largest_move_of_a_slab_atom_Å": 0.17, "wavenumbers_cm-1": "436 459 2080", "poses_and_their_eV_above_it_on_the_structures_mesh": [["H to 1 Ir", 0.0], ["H to 1 Si", 0.01], ["H to 2 Ir", 0.01]], "structure_Å": "H1 0.00 0.00 0.86; Ir(s) 0.36 -0.25 -0.68"}, "run_times": ["a search for a fragment's poses with the learned potential PET-MAD (97 atoms): 49 s on 16 vCPUs (AMD EPYC).", "relaxations with a learned potential, and not DFT (97 atoms): 4 s on one shared H100.", "rev-vdW-DF2 relaxation of a slab, 5 runs (96 to 97 atoms): 55 to 714 s each on 16 vCPUs (AMD EPYC, Intel Xeon).", "rev-vdW-DF2 single point on a slab, with a search for lower electronic states, 4 runs (96 to 97 atoms): 24 to 738 s each on 16 vCPUs (AMD EPYC).", "r²SCAN+rVV10 single point on a slab, with a search for lower electronic states, 2 runs (96 to 97 atoms): 112 to 126 s each on 16 vCPUs (AMD EPYC).", "optB88-vdW single point on a slab, with a search for lower electronic states, 2 runs (96 to 97 atoms): 24 to 31 s each on 16 vCPUs (AMD EPYC).", "RPBE single point on a slab, with a search for lower electronic states, 2 runs (96 to 97 atoms): 22 to 23 s each on 16 vCPUs (AMD EPYC).", "rev-vdW-DF2 force constants of an adsorbate by finite differences in the DFT code (97 atoms): 98 s on 16 vCPUs (AMD EPYC)."]}